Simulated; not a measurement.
{"formula": "La3Pd2CuAl3", "space_group": "P-62m", "property": "relaxed structure and formation energy", "method": {"name": "r²SCAN", "program": "dft", "known_error": "On alloys and other crystals with few anions or none in our tests, it missed measured formation enthalpies by 0.05 eV per atom and volumes by 1.5% on average. Its competing phases and elements may have used any of our builds. Put on one zero, their energies agreed within 0.13 meV per atom in nine of ten, but about one magnetic run in fifty ended in another state."}, "notes": ["A learned potential took the relaxation's first steps, and DFT finished it. No distortion of lower symmetry was looked for, except any that an order of spins or orbitals brings, so the crystal may be unstable against one.", "The hull is built from a list of measured and predicted phases of these elements, in the same method. Most of those were relaxed by a learned potential and then loosely by DFT, which in a few left the potential's cell as it was.", "In our tests the cohesive energies of 22 transition metals missed by 0.4 eV per atom on average, and a compound carries its elements' errors in proportion.", "The states at the Fermi level are averaged over about 0.1 eV.", "The formation energy is relative to double hcp La, fcc Pd (ferromagnetic in r²SCAN, unlike the real metal; the moments lower that metal by about 10 meV per Pd atom), fcc Cu and fcc Al.", "Our list of phases has no other structure of this formula, so none was compared."], "structure": {"cell": {"a": 7.361, "c": 4.187}, "sites": [["La", "3f", 0.4181, 0, 0], ["Pd", "2d", "1/3", "2/3", 0.5], ["Cu", "1a", 0, 0, 0], ["Al", "3g", 0.7793, 0, 0.5]], "relaxed_in": "r²SCAN", "before_relaxation": {"source": "a guess, made by putting other elements into another crystal's structure, and relaxing or resizing it with learned potentials", "space_group": "P-62m", "cell": {"a": 7.433, "c": 4.156}, "sites": [["La", "3f", 0.4161, 0, 0], ["Pd", "2d", "1/3", "2/3", 0.5], ["Cu", "1a", 0, 0, 0], ["Al", "3g", 0.7789, 0, 0.5]]}}, "values": {"formation_energy_eV_per_atom": -0.698, "energy_above_hull_meV_per_atom": 0, "cohesive_energy_eV_per_atom": 4.55, "band_gap_eV": 0.0, "states_at_fermi_level_per_eV_per_atom": 0.54, "unenhanced_sommerfeld_coefficient_mJ_per_K2_per_mol_of_atoms": 1.28, "density_g_per_cm3": 6.54, "volume_Å3_per_atom": 21.84, "magnetic_order": "none", "dimensions_of_bonding": 3, "is_polar": false, "nearest_neighbours_Å": {"Cu–Al": 2.65, "Pd–Al": 2.96, "La–Pd": 3.04}, "neighbours": {"La": "4 Pd at 3.04 Å, 1 Cu at 3.08 Å, 6 Al (2 at 3.38 and 4 at 3.39 Å) and 4 La at 3.83 Å", "Pd": "3 Al at 2.96 Å and 6 La at 3.04 Å", "Cu": "6 Al at 2.65 Å and 3 La at 3.08 Å", "Al": "2 Cu at 2.65 Å, 2 Al at 2.81 Å, 2 Pd at 2.96 Å and 6 La (2 at 3.38 and 4 at 3.39 Å)"}, "lowest_mixture_of_other_formulas": [{"formula": "LaPdAl", "space_group": "Pnma", "share_of_atoms": 0.667, "formation_energy_eV_per_atom": -0.838, "structure_is_by_analogy": true}, {"formula": "LaCuAl", "space_group": "Pnma", "share_of_atoms": 0.333, "formation_energy_eV_per_atom": -0.386, "structure_is_by_analogy": true}], "energy_above_that_mixture_meV_per_atom": -11}, "notes_on_the_results": {"notes": ["The relaxed crystal is itself among the listed phases, one built by analogy with a form of La₃Pd₂CuIn₃.", "No lower state came from starting with parallel or opposed spins."]}, "run_times": {"relaxation_and_ground_state": ["The learned potential PET-MAD, first guess at the structure, which DFT may not use (9 atoms): 8 s on 4 vCPUs (AMD EPYC).", "r²SCAN single point, 10 runs (9 atoms): from 10 s (225 k-points, light settings) to 28 s (225 k-points, spin-polarised, light settings) on 4 vCPUs (AMD EPYC), summing to 2.9 min.", "r²SCAN single point, 4 runs (18 atoms, spin-polarised, light settings): from 14 s (5×5×5 k-mesh) to 32 s (162 k-points) on 16 vCPUs (AMD EPYC), summing to 98 s.", "r²SCAN relaxation (9 atoms, 225 k-points, 5 steps): 23 s on 4 vCPUs (AMD EPYC).", "r²SCAN single point with band energies (9 atoms, 270 k-points, bands at 120 k-points): 14 s on 16 vCPUs (AMD EPYC).", "Together these used 43 vCPU-minutes."]}}